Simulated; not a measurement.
{"formula": "Y4Pt3Cu", "space_group": "Pmm2", "property": "plasma frequency and Fermi velocity", "method": {"name": "r²SCAN", "program": "The DFT code and BoltzTraP2 26.3.1", "known_error": "In our tests on 28 metals, its plasma frequencies missed the measured ones by 13% in the median and were mostly too high, most of all in the magnets Fe and FeSn, at 1.7 and 2.6 times the measured."}, "notes": ["BoltzTraP2 interpolated the bands from 504 irreducible k-points. The sums over the Fermi surface are at 300 K, without spin–orbit coupling. The plasma frequency is Drude's, unscreened. All electrons are taken to have one mean free path λ, which isn't calculated. Correlations that make electrons heavier are left out.", "The remaining notes are on the crystal's structure and ground state.", "The crystal lies 9 meV per atom above another structure of this formula, one built by analogy with a form of Tb₄Pt₃Cu, in space group Pm."], "structure": {"cell": {"a": 3.804, "b": 4.423, "c": 10.486}, "sites": [["Y", "1a", 0, 0, 0], ["Y", "1b", 0, 0.5, 0.2787], ["Y", "1c", 0.5, 0, 0.4986], ["Y", "1d", 0.5, 0.5, 0.7736], ["Pt", "1a", 0, 0, 0.7277], ["Pt", "1b", 0, 0.5, 0.55], ["Pt", "1c", 0.5, 0, 0.2123], ["Cu", "1d", 0.5, 0.5, 0.0634]], "relaxed_in": "r²SCAN", "starting_structure": "a calculated one from the Alexandria database"}, "values": {"plasma_frequency_eV": 4.32, "rms_fermi_velocity_1e5_m_per_s": 4.96, "resistivity_times_mean_free_path_1e-16_ohm_m2": 14.1, "lowest_plasma_frequency_eV": 2.98, "highest_plasma_frequency_eV": 5.18, "resistivity_times_mean_free_path_along_best_axis_1e-16_ohm_m2": 10.2, "resistivity_times_mean_free_path_along_worst_axis_1e-16_ohm_m2": 31.9}, "ground_state": {"method": "r²SCAN", "program": "dft", "energy_above_hull_meV_per_atom": 9, "magnetic_order": "none"}, "notes_on_the_results": {"notes": ["The plasma frequency is 5.18 eV along b, 4.50 along a and 2.98 along c, with a root mean square of 4.32. On their own k-mesh, these sums have 0.64 states per eV and atom at the Fermi level.", "The resistivity times λ is 10.2 × 10⁻¹⁶ Ω m² along b, 12.0 along a and 31.9 along c, with a harmonic mean of 14.1."]}, "run_times": {"this_property": ["r²SCAN single point with band energies (8 atoms, 252 k-points, bands at 90 k-points): 24 s on 4 vCPUs (AMD EPYC).", "r²SCAN single point with band energies, 4 runs (8 atoms, 252 k-points): from 12 s (bands at 210 k-points) to 27 s (bands at 320 k-points) on 16 vCPUs (AMD EPYC), summing to 82 s.", "BoltzTraP2, band interpolation and Boltzmann transport, 3 runs (8 atoms, 6 bands): from 4 s (90 irreducible k-points) to 6 s (504 irreducible k-points) on 4 vCPUs (AMD EPYC), summing to 14 s.", "Together these used 24 vCPU-minutes."]}}